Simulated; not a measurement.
{"formula": "CsNaCdS2", "space_group": "I-4m2", "property": "band gap", "method": {"name": "HSE06, without phonons or spin–orbit coupling, but for the values that name the coupling", "program": "dft", "known_error": "In our tests on 150 semiconductors to which it gave 1 to 4 eV, HSE06 missed the measured gap by 0.3 eV on average, and was up to about 1 eV too narrow in ionic ones."}, "values": {"band_gap_eV": 2.76, "gap_type": "direct", "valence_top_at": "Γ", "conduction_bottom_at": "Γ", "least_direct_gap_eV": 2.76, "band_gap_with_spin_orbit_eV": 2.75}, "structure": {"cell": {"a": 4.395, "c": 14.125}, "sites": [["Cs", "2a", 0, 0, 0], ["Na", "2c", 0, 0.5, 0.25], ["Cd", "2d", 0, 0.5, 0.75], ["S", "4e", 0, 0, 0.3529]], "relaxed_in": "r²SCAN+rVV10", "starting_structure": "a calculated one from the Open Quantum Materials Database"}, "ground_state": {"method": "r²SCAN+rVV10", "program": "dft", "energy_above_hull_meV_per_atom": 2, "band_gap_eV": 2.21, "magnetic_order": "none"}, "notes_on_the_results": {"notes": ["The gap with spin–orbit coupling is HSE06's, less the 0.01 eV that the coupling takes from the gap in r²SCAN on this structure."]}, "run_times": {"this_property": ["HSE06 single point with band energies (5 atoms, 64 k-points, bands at 1 k-point): 10 s on 16 vCPUs (Intel Xeon).", "r²SCAN single point, 2 runs (5 atoms): 6 s (64 k-points) and 8 s (288 k-points) on 4 vCPUs (Intel Xeon).", "r²SCAN single point with band energies, 2 runs (5 atoms, 64 k-points): 6 s (bands at 3 k-points) and 9 s (bands at 54 k-points) on 4 vCPUs (Intel Xeon).", "r²SCAN+SOC single point with band energies (5 atoms, 64 k-points, with a search for the band edges over many further k-points): 15 s on 16 vCPUs (Intel Xeon).", "Together these used 8.6 vCPU-minutes.", "Of these, the runs added for a study of the band edges with spin–orbit coupling (methods run: r²SCAN, r²SCAN+SOC) used 5.9 vCPU-minutes.", "A calculation may also rest on runs that weren't added for it."]}}